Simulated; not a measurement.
{"formula": "CdSc2S4", "space_group": "Fd-3m", "property": "an insulator's quasiparticle gap, with spin–orbit coupling", "method": {"name": "G₀W₀ with spin–orbit coupling, starting from the crystal as relaxed in r²SCAN", "program": "dft", "run_in": "G₀W₀ with spin–orbit coupling", "as_run": ["G₀W₀ from r²SCAN, by the DFT code, on the structure that r²SCAN relaxed in the DFT code, with the screening's full dependence on frequency and without phonons. Each band edge is then moved as spin–orbit coupling moves it in r²SCAN."], "by_quantity": ["band gap, least direct gap: G₀W₀ from r²SCAN, plus r²SCAN's shift by spin–orbit coupling"], "in_general": "One step of many-body perturbation theory corrects the band edges, usually r²SCAN's. With elements beyond Ni, each then moves as spin–orbit coupling moves it in r²SCAN. Excitons and phonons are left out. On 23 heavy-atom crystals it missed measured gaps by 0.2 eV on average and 0.9 at worst, mostly too wide. Beyond those, CsF's was 0.8 too narrow. Copper's filled d levels make gaps about 1 eV too narrow, probably partly because our basis is incomplete. The DFT code calculates the quasiparticle levels, and r²SCAN's with and without the coupling. Our own scripts extrapolate the first in plane waves and k-points, interpolate them onto the crystal's denser bands, and add the coupling's effect.", "caveats": ["No parameter was fitted to measurement, but r²SCAN is G₀W₀'s usual start here because it came nearest to measured gaps in tests, which may have included this crystal."]}, "notes": ["G₀W₀ from r²SCAN, by the DFT code, on the structure that r²SCAN relaxed in the DFT code, with the screening's full dependence on frequency and without phonons. Each band edge is then moved as spin–orbit coupling moves it in r²SCAN."], "structure": {"origin_choice": 2, "cell": {"a": 10.774}, "sites": [["Cd", "8a", 0.125, 0.125, 0.125], ["Sc", "16d", 0.5, 0.5, 0.5], ["S", "32e", 0.2603, 0.2603, 0.2603]], "relaxed_in": "r²SCAN", "starting_structure": "a calculated one from the Materials Project"}, "values": {"band_gap_by_G₀W₀_plus_r²SCAN's_shift_by_spin–orbit_coupling_in_eV": 2.44, "least_direct_gap_by_G₀W₀_plus_r²SCAN's_shift_by_spin–orbit_coupling_in_eV": 2.44, "excess_of_the_least_direct_gap_over_the_band_gap_by_G₀W₀_plus_r²SCAN's_shift_by_spin–orbit_coupling_in_eV": 0}, "notes_on_the_results": {"notes": ["Band gap in G₀W₀, with spin–orbit coupling: 2.44 eV, direct, at Γ. Without the coupling the band gap is 2.46 eV. The steps and the error that follow are of that gap.", "In r²SCAN, G₀W₀'s two edge states lie 1.36 eV apart. With bare exact exchange in place of r²SCAN's exchange and correlation they would lie 9.0 eV apart, so screening takes back 6.5 eV. The quasiparticles' weights Z are 0.76 at the top and 0.77 at the bottom.", "Convergence: 27 k-points, with the screening and the empty bands cut off at 100 eV, give an unconverged 2.36 eV. Extrapolating the mesh, from 16 and 27 points, changes that by +0.01 eV. Extrapolating the basis, by runs with harder PAW files and cutoffs of up to 260 eV on a coarser mesh, and by a remainder that is fitted to higher cutoffs in small cells, changes it by +0.09 eV. The numerical error is about ±0.06 eV, mostly from the basis."], "on_the_method": {"caveats": ["The numerical error is about ±0.06 eV, mostly from the basis."], "uncertainty_of_the_calculation": {"band gap": "0.06 eV"}}}, "run_times": {"this_calculation": ["G₀W₀@r²SCAN quasiparticle energies with their ground state, 5 runs (14 atoms): from 9 s (1 k-point, 776 bands, 100 eV screening cutoff) to 32 s (3×3×3 k-mesh, 776 bands, 100 eV screening cutoff) on 4 vCPUs (AMD EPYC), summing to 1.8 min.", "G₀W₀@r²SCAN quasiparticle energies with their ground state (14 atoms, 1 k-point, 3,042 bands, 260 eV screening cutoff): 35 s on 16 vCPUs (Intel Xeon).", "r²SCAN single point with band energies (14 atoms, 3×3×3 k-mesh, bands at 4 k-points): 9 s on 4 vCPUs (AMD EPYC).", "r²SCAN+SOC single point with band energies (14 atoms, 3×3×3 k-mesh, with a search for the band edges over many further k-points): 9 s on 16 vCPUs (Intel Xeon).", "Together these used 19 vCPU-minutes."]}}